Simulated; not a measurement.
{"formula": "PbBr2", "space_group": "Pnma", "property": "phonon spectrum", "method": {"name": "harmonic phonons by finite displacements in r²SCAN+rVV10", "program": "The DFT code for the forces and phonopy 4.13 for the interpolation, with our own scripts for the force constants and sums", "known_error": "In our tests of r²SCAN on insulators without moments, the highest optical frequency at Γ, without any longitudinal shift, was typically 1.3% from the measured one (91 crystals) and the entropy at 298 K 1.2% (62), with nine in ten within about 6 and 4%, but one soft polar mode was 30% too low."}, "notes": ["The force constants are from frozen waves at 12 distinct wavevectors, on a superlattice that is at least 16 Å across.", "The LO–TO splitting is from Born charges and ε∞ found by perturbation theory with r²SCAN.", "The optical frequencies at Γ are without the shift of the longitudinal modes.", "The sums over the modes are given whether or not the crystal survives to each temperature, and leave out anharmonicity and thermal expansion.", "An instability between the calculated wavevectors could be missed, as could a weak one to a uniform strain.", "The Debye temperature is that of a Debye spectrum with the same mean frequency, and can lie far from the usual one, which rests on the sound waves.", "The dispersion's lines are in the reciprocal axes of the conventional cell, and run from Γ up to the wave that doubles the primitive cell. A point with * is interpolated, which is least sure for the lowest branches, and can make a real mode imaginary. At ζ = 0 the longitudinal modes have their shift for that direction.", "Wavevectors q are in the reciprocal axes of the conventional cell.", "The vibrations are calculated without spin–orbit coupling, which can shift them with such heavy atoms.", "The remaining notes are on the crystal's structure and ground state.", "Without spin–orbit coupling, the gap in r²SCAN+rVV10 of a halide of Tl or Pb is typically about 10% too narrow.", "With spin–orbit coupling a gap in r²SCAN+rVV10 is usually too narrow, so it needn't be nearer the real one than the gap without."], "values": {"has_imaginary_modes": false, "highest_frequency_cm-1": 151, "optical_frequencies_at_gamma_cm-1": [21, 25, 27, 33, 39, 41, 51, 55, 56, 63, 68, 75, 76, 78, 84, 86, 86, 91, 92, 101, 102, 106, 109, 111, 117, 118, 120, 122, 124, 124, 127, 130, 150], "highest_longitudinal_frequency_at_gamma_cm-1": 151, "frequencies_at_zone_boundary_cm-1": {"q = (0, 0, 1/2)": [13, 13, 20, 20, 30, 30, 33, 33, 51, 51, 62, 62, 63, 63, 64, 64, 80, 80, 91, 91, 96, 96, 105, 105, 111, 111, 113, 113, 122, 122, 123, 123, 126, 126, 151, 151], "q = (1/2, 0, 0)": [20, 20, 27, 27, 28, 28, 34, 34, 51, 51, 52, 52, 66, 66, 70, 70, 91, 91, 93, 93, 100, 100, 104, 104, 107, 107, 110, 110, 126, 126, 126, 126, 133, 133, 139, 139], "q = (1/2, 0, 1/2)": [27, 27, 27, 27, 28, 28, 39, 39, 46, 46, 57, 57, 69, 69, 70, 70, 86, 86, 88, 88, 96, 96, 102, 102, 107, 107, 115, 115, 118, 118, 126, 126, 137, 137, 143, 143], "q = (1/2, 1/2, 0)": [30, 30, 30, 30, 37, 37, 37, 37, 58, 58, 58, 58, 67, 67, 67, 67, 80, 80, 80, 80, 96, 96, 96, 96, 103, 103, 103, 103, 111, 111, 111, 111, 140, 140, 140, 140], "q = (1/2, 1/2, 1/2)": [30, 30, 30, 30, 37, 37, 37, 37, 58, 58, 58, 58, 66, 66, 66, 66, 82, 82, 82, 82, 89, 89, 89, 89, 105, 105, 105, 105, 118, 118, 118, 118, 138, 138, 138, 138], "q = (0, 1/2, 1/2)": [31, 31, 32, 32, 38, 38, 47, 47, 54, 54, 58, 58, 60, 60, 73, 73, 83, 83, 86, 86, 87, 87, 95, 95, 105, 105, 109, 109, 111, 111, 121, 121, 129, 129, 142, 142], "q = (0, 1/2, 0)": [32, 32, 32, 32, 39, 39, 47, 47, 56, 56, 57, 57, 68, 68, 68, 68, 82, 82, 86, 86, 90, 90, 95, 95, 99, 99, 104, 104, 111, 111, 124, 124, 134, 134, 140, 140]}, "dispersion_cm-1": {"(ζ, 0, 0)": {"ζ = 0": [0, 0, 0, 21, 25, 27, 33, 39, 51, 55, 55, 57, 63, 75, 76, 78, 82, 86, 86, 91, 92, 101, 102, 106, 109, 111, 117, 118, 120, 122, 124, 124, 127, 130, 137, 150], "ζ = 1/4*": [9, 18, 23, 26, 26, 27, 31, 35, 47, 49, 55, 56, 67, 72, 73, 75, 84, 88, 91, 92, 95, 100, 101, 108, 108, 111, 112, 112, 125, 125, 125, 126, 127, 132, 136, 147], "ζ = 1/2": [20, 20, 27, 27, 28, 28, 34, 34, 51, 51, 52, 52, 66, 66, 70, 70, 91, 91, 93, 93, 100, 100, 104, 104, 107, 107, 110, 110, 126, 126, 126, 126, 133, 133, 139, 139]}, "(0, ζ, 0)": {"ζ = 0": [0, 0, 0, 21, 25, 27, 33, 39, 41, 55, 57, 63, 68, 75, 76, 78, 84, 86, 86, 91, 92, 101, 102, 106, 109, 110, 111, 118, 120, 122, 124, 124, 127, 130, 144, 150], "ζ = 1/4": [23, 25, 26, 30, 34, 41, 47, 51, 53, 54, 55, 63, 65, 65, 72, 77, 79, 79, 87, 93, 95, 96, 96, 98, 100, 102, 107, 110, 114, 119, 121, 124, 129, 140, 142, 144], "ζ = 1/2": [32, 32, 32, 32, 39, 39, 47, 47, 56, 56, 57, 57, 68, 68, 68, 68, 82, 82, 86, 86, 90, 90, 95, 95, 99, 99, 104, 104, 111, 111, 124, 124, 134, 134, 140, 140]}, "(0, 0, ζ)": {"ζ = 0": [0, 0, 0, 23, 25, 27, 33, 39, 41, 51, 55, 57, 63, 68, 75, 76, 78, 84, 86, 91, 92, 101, 102, 106, 109, 111, 115, 117, 120, 122, 123, 124, 124, 127, 150, 151], "ζ = 1/4*": [6, 12, 19, 20, 24, 28, 32, 39, 43, 55, 56, 60, 60, 66, 71, 73, 77, 83, 89, 91, 91, 100, 105, 105, 108, 110, 115, 115, 122, 122, 123, 124, 125, 126, 150, 151], "ζ = 1/2": [13, 13, 20, 20, 30, 30, 33, 33, 51, 51, 62, 62, 63, 63, 64, 64, 80, 80, 91, 91, 96, 96, 105, 105, 111, 111, 113, 113, 122, 122, 123, 123, 126, 126, 151, 151]}}, "density_of_states": {"bin_width_cm-1": 10, "percent_of_modes": [0, 1, 7, 10, 4, 8, 8, 7, 9, 9, 8, 10, 7, 5, 5, 0]}, "mean_frequency_cm-1": 81, "mean_frequency_by_element_cm-1": {"Pb": 54, "Br": 95}, "debye_temperature_of_the_mean_frequency_K": 156, "widest_gap_cm-1": 0, "zero_point_energy_meV_per_atom": 15.1, "vibrational_free_energy_meV_per_atom": {"50 K": 13, "100 K": 3, "200 K": -33, "298 K": -81, "600 K": -273, "1000 K": -587}, "vibrational_entropy_J_per_K_mol_atoms": {"50 K": 12.3, "100 K": 25.7, "200 K": 41.8, "298 K": 51.6, "600 K": 68.9, "1000 K": 81.6}, "isochoric_heat_capacity_J_per_K_mol_atoms": {"50 K": 16.0, "100 K": 21.9, "200 K": 24.1, "298 K": 24.6, "600 K": 24.8, "1000 K": 24.9}, "isochoric_specific_heat_at_298_K_J_per_g_K": 0.201, "mean_on_site_force_constant_N_per_m": {"Pb": 45, "Br": 47}, "rms_displacement_along_one_axis_at_298_K_Å": {"Pb": 0.163, "Br": 0.143}, "rms_displacement_along_one_axis_at_0_K_Å": {"Pb": 0.045, "Br": 0.051}, "rms_displacement_by_axis_at_298_K_Å": {"Pb": {"a": 0.172, "b": 0.16, "c": 0.156}, "Br": {"a": 0.147, "b": 0.14, "c": 0.143}}}, "measured": ["The measured heat capacity is 26.7 J/(K·mol of atoms), at 298 K (quoted by the CRC Handbook of Chemistry and Physics, 2000).", "The measured standard entropy is 53.83 J/(K·mol of atoms), at 298 K (quoted by the CRC Handbook of Chemistry and Physics, 2000).", "A measured heat capacity is at constant pressure, and so tends to lie above one at constant volume. It also includes any share of the spins and of the conduction electrons.", "A measured entropy includes any share of the spins and of the conduction electrons, and what expansion adds, which a value at a fixed volume leaves out.", "Measured: heat capacity 19.2 cal/(mol K), or 26.8 J/(K·mol of atoms) (298 K).", "Measured: heat capacity 80.1 J/(mol K) (298 K).", "Measured: heat capacity 80.12 J/(mol K) (298 K).", "Measured: standard entropy 161.5 J/(mol K), or 53.83 J/(K·mol of atoms) (orthorhombic, 298 K).", "Measured: standard entropy 161.5 J/(mol K) (orthorhombic, 298 K)."], "structure": {"cell": {"a": 8.004, "b": 4.725, "c": 9.58}, "sites": [["Pb", "4c", 0.2344, 0.25, 0.0895], ["Br", "4c", 0.0172, 0.25, 0.8384], ["Br", "4c", 0.1419, 0.25, 0.4206]], "relaxed_in": "r²SCAN+rVV10", "starting_structure": "a measured one from the Crystallography Open Database"}, "ground_state": {"method": "r²SCAN+rVV10", "program": "dft", "energy_above_hull_meV_per_atom": 0, "magnetic_order": "none"}, "notes_on_the_results": {"notes": ["The zone's boundary is listed only where a wave doubles the cell. The softest mode there has 55% of its kinetic energy on Pb and 45% on Br, and moves the atoms mostly along a.", "The spectrum has no gap wider than 6 cm⁻¹."]}, "run_times": {"this_property": ["r²SCAN+rVV10 single point, 13 runs (12 atoms, 32 k-points): 13 to 17 s each on 4 vCPUs (AMD EPYC), summing to 3.3 min.", "r²SCAN+rVV10 single point, 58 runs: from 8 s (24 atoms, 16 k-points) to 25 s (48 atoms, 8 k-points) on 16 vCPUs (AMD EPYC), summing to 13 min.", "r²SCAN DFPT permittivity and Born charges with their ground state (12 atoms, 45 k-points, further k-points of its own for the field's response): 15 s on 16 vCPUs (AMD EPYC).", "phonopy, phonon spectrum and thermal properties from given force constants (12 atoms): 3 s on 4 vCPUs (AMD EPYC).", "phonopy, phonon density of states from given force constants (12 atoms): 3 s on 4 vCPUs (AMD EPYC).", "phonopy, phonon dispersion from given force constants (12 atoms): 2 s on 4 vCPUs (AMD EPYC).", "Together these used 3.8 vCPU-hours."]}}